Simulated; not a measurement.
{"series": "Ions by the loss of X from Sn(SiH3)X, in the gas", "what_changes": "the ligand X", "about": "These values are gathered from the members' own records, and the series may have further members that aren't given here. A pair of members is compared in the methods that have both. The methods disagree on it if two put it in opposite orders, each by more than any stated margin, and it's otherwise too close to tell if one is within that margin. Signs are counted likewise. A percentage is null where the mean size is within the margin. Agreement between methods doesn't show that they're right.", "quantities": [{"quantity": "the threshold at 0 K of dissociative attachment, with the electron on what is lost, in eV", "methods_and_checks": ["A threshold is the least energy that an electron has to bring for the parts at rest, with no barrier or resonance calculated, and a negative one means that the step gives out energy. Single points in PySCF, in a triple-zeta basis with diffuse functions (quadruple zeta for CCSD(T)), on ωB97X-D3(BJ) structures, with a shared spin–orbit shift and, unless the value is vertical, zero-point energy. A member may never have been made. Each ion has the lowest form that any start reached. Other isomers weren't searched for, and may lie lower. Thresholds of attachment aren't checked against measurements."], "members": [{"member": "e⁻ + SnH(SiH3) → Sn(SiH3) + H⁻ (X = H)", "ωB97M-V": 1.79, "PBE0-D3(BJ)": 1.88, "r²SCAN-D4": 1.81, "B2GP-PLYP-D3(BJ)": 1.96, "CCSD(T)": 1.84}, {"member": "e⁻ + SnMe(SiH3) → Sn(SiH3) + CH3⁻ (X = Me)", "ωB97M-V": 2.23, "PBE0-D3(BJ)": 2.3, "r²SCAN-D4": 2.2, "B2GP-PLYP-D3(BJ)": 2.29, "CCSD(T)": 2.22}, {"member": "e⁻ + Sn(SiH3)2 → Sn(SiH3) + SiH3⁻ (X = SiH3, silyl)", "ωB97M-V": 0.78, "PBE0-D3(BJ)": 0.88, "r²SCAN-D4": 0.8, "B2GP-PLYP-D3(BJ)": 0.99, "CCSD(T)": 0.82}], "agreement": {"margin": 0.05, "all methods": {"on_each_member's_sign": {"agree": 3, "disagree": 0}, "on_each_pair's_order": {"agree": 3, "disagree": 0}}, "PBE0-D3(BJ) against ωB97M-V": {"on_each_member's_sign": {"agree": 3, "disagree": 0}, "on_each_pair's_order": {"agree": 3, "disagree": 0}, "mean_difference": 0.0867, "mean_absolute_difference_as_percent_of_the_mean_size": 5.4, "mean_absolute_difference_in_changes_between_members_as_percent_of_their_mean_size": 2.1}, "r²SCAN-D4 against ωB97M-V": {"on_each_member's_sign": {"agree": 3, "disagree": 0}, "on_each_pair's_order": {"agree": 3, "disagree": 0}, "mean_difference": 0.00333, "mean_absolute_difference_as_percent_of_the_mean_size": 1.5, "mean_absolute_difference_in_changes_between_members_as_percent_of_their_mean_size": 3.4}, "B2GP-PLYP-D3(BJ) against ωB97M-V": {"on_each_member's_sign": {"agree": 3, "disagree": 0}, "on_each_pair's_order": {"agree": 3, "disagree": 0}, "mean_difference": 0.147, "mean_absolute_difference_as_percent_of_the_mean_size": 9.2, "mean_absolute_difference_in_changes_between_members_as_percent_of_their_mean_size": 10.3}, "CCSD(T) against ωB97M-V": {"on_each_member's_sign": {"agree": 3, "disagree": 0}, "on_each_pair's_order": {"agree": 3, "disagree": 0}, "mean_difference": 0.0267, "mean_absolute_difference_as_percent_of_the_mean_size": 2.1, "mean_absolute_difference_in_changes_between_members_as_percent_of_their_mean_size": 4.1}}}, {"quantity": "the threshold at 0 K of dissociative ionisation, in eV", "methods_and_checks": ["A threshold is the least energy that an electron has to bring for the parts at rest, with no barrier or resonance calculated, and a negative one means that the step gives out energy. Single points in PySCF, in a triple-zeta basis with diffuse functions (quadruple zeta for CCSD(T)), on ωB97X-D3(BJ) structures, with a shared spin–orbit shift and, unless the value is vertical, zero-point energy. A member may never have been made. Each ion has the lowest form that any start reached. Other isomers weren't searched for, and may lie lower. The check that follows covers only the members that are marked as within it. On 16 measured thresholds of dissociative ionisation (of halomethanes, three hydrides and three carbonyls), ωB97M-V is off by a mean of 0.25 eV (2.1%), which passes the limit of 3% that was set beforehand, as do its trends."], "members": [{"member": "e⁻ + SnH(SiH3) → Sn(SiH3)⁺ + H + 2 e⁻ (X = H)", "ωB97M-V": 9.66, "PBE0-D3(BJ)": 9.63, "r²SCAN-D4": 9.77, "B2GP-PLYP-D3(BJ)": 9.56, "CCSD(T)": 9.7}, {"member": "e⁻ + SnMe(SiH3) → Sn(SiH3)⁺ + CH3 + 2 e⁻ (X = Me)", "ωB97M-V": 9.39, "PBE0-D3(BJ)": 9.39, "r²SCAN-D4": 9.35, "B2GP-PLYP-D3(BJ)": 9.33, "CCSD(T)": 9.42}, {"member": "e⁻ + Sn(SiH3)2 → Sn(SiH3)⁺ + SiH3 + 2 e⁻ (X = SiH3, silyl)", "ωB97M-V": 9.33, "PBE0-D3(BJ)": 9.36, "r²SCAN-D4": 9.35, "B2GP-PLYP-D3(BJ)": 9.33, "CCSD(T)": 9.33}], "agreement": {"margin": 0.05, "all methods": {"on_each_member's_sign": {"agree": 3, "disagree": 0}, "on_each_pair's_order": {"agree": 2, "disagree": 0, "too_close_to_tell": 1}}, "PBE0-D3(BJ) against ωB97M-V": {"on_each_member's_sign": {"agree": 3, "disagree": 0}, "on_each_pair's_order": {"agree": 2, "disagree": 0, "too_close_to_tell": 1}, "mean_difference": 0.0, "mean_absolute_difference_as_percent_of_the_mean_size": 0.2, "mean_absolute_difference_in_changes_between_members_as_percent_of_their_mean_size": 18.2}, "r²SCAN-D4 against ωB97M-V": {"on_each_member's_sign": {"agree": 3, "disagree": 0}, "on_each_pair's_order": {"agree": 2, "disagree": 0, "too_close_to_tell": 1}, "mean_difference": 0.03, "mean_absolute_difference_as_percent_of_the_mean_size": 0.6, "mean_absolute_difference_in_changes_between_members_as_percent_of_their_mean_size": 45.5}, "B2GP-PLYP-D3(BJ) against ωB97M-V": {"on_each_member's_sign": {"agree": 3, "disagree": 0}, "on_each_pair's_order": {"agree": 2, "disagree": 0, "too_close_to_tell": 1}, "mean_difference": -0.0533, "mean_absolute_difference_as_percent_of_the_mean_size": 0.6, "mean_absolute_difference_in_changes_between_members_as_percent_of_their_mean_size": 30.3}, "CCSD(T) against ωB97M-V": {"on_each_member's_sign": {"agree": 3, "disagree": 0}, "on_each_pair's_order": {"agree": 3, "disagree": 0}, "mean_difference": 0.0233, "mean_absolute_difference_as_percent_of_the_mean_size": 0.2, "mean_absolute_difference_in_changes_between_members_as_percent_of_their_mean_size": 12.1}}}, {"quantity": "the threshold at 0 K of dissociative attachment, with the electron on what remains, in eV", "methods_and_checks": ["A threshold is the least energy that an electron has to bring for the parts at rest, with no barrier or resonance calculated, and a negative one means that the step gives out energy. Single points in PySCF, in a triple-zeta basis with diffuse functions (quadruple zeta for CCSD(T)), on ωB97X-D3(BJ) structures, with a shared spin–orbit shift and, unless the value is vertical, zero-point energy. A member may never have been made. Each ion has the lowest form that any start reached. Other isomers weren't searched for, and may lie lower. Thresholds of attachment aren't checked against measurements."], "members": [{"member": "e⁻ + SnH(SiH3) → Sn(SiH3)⁻ + H (X = H)", "ωB97M-V": 1.06, "PBE0-D3(BJ)": 0.87, "r²SCAN-D4": 0.79, "B2GP-PLYP-D3(BJ)": 0.99, "CCSD(T)": 0.98}, {"member": "e⁻ + SnMe(SiH3) → Sn(SiH3)⁻ + CH3 (X = Me)", "ωB97M-V": 0.79, "PBE0-D3(BJ)": 0.64, "r²SCAN-D4": 0.37, "B2GP-PLYP-D3(BJ)": 0.76, "CCSD(T)": 0.7}, {"member": "e⁻ + Sn(SiH3)2 → Sn(SiH3)⁻ + SiH3 (X = SiH3, silyl)", "ωB97M-V": 0.73, "PBE0-D3(BJ)": 0.61, "r²SCAN-D4": 0.37, "B2GP-PLYP-D3(BJ)": 0.76, "CCSD(T)": 0.61}], "agreement": {"margin": 0.05, "all methods": {"on_each_member's_sign": {"agree": 3, "disagree": 0}, "on_each_pair's_order": {"agree": 2, "disagree": 0, "too_close_to_tell": 1}}, "PBE0-D3(BJ) against ωB97M-V": {"on_each_member's_sign": {"agree": 3, "disagree": 0}, "on_each_pair's_order": {"agree": 2, "disagree": 0, "too_close_to_tell": 1}, "mean_difference": -0.153, "mean_absolute_difference_as_percent_of_the_mean_size": 17.8, "mean_absolute_difference_in_changes_between_members_as_percent_of_their_mean_size": 21.2}, "r²SCAN-D4 against ωB97M-V": {"on_each_member's_sign": {"agree": 3, "disagree": 0}, "on_each_pair's_order": {"agree": 2, "disagree": 0, "too_close_to_tell": 1}, "mean_difference": -0.35, "mean_absolute_difference_as_percent_of_the_mean_size": 40.7, "mean_absolute_difference_in_changes_between_members_as_percent_of_their_mean_size": 45.5}, "B2GP-PLYP-D3(BJ) against ωB97M-V": {"on_each_member's_sign": {"agree": 3, "disagree": 0}, "on_each_pair's_order": {"agree": 2, "disagree": 0, "too_close_to_tell": 1}, "mean_difference": -0.0233, "mean_absolute_difference_as_percent_of_the_mean_size": 5.0, "mean_absolute_difference_in_changes_between_members_as_percent_of_their_mean_size": 30.3}, "CCSD(T) against ωB97M-V": {"on_each_member's_sign": {"agree": 3, "disagree": 0}, "on_each_pair's_order": {"agree": 3, "disagree": 0}, "mean_difference": -0.0967, "mean_absolute_difference_as_percent_of_the_mean_size": 11.2, "mean_absolute_difference_in_changes_between_members_as_percent_of_their_mean_size": 12.1}}}]}